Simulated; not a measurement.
{"formula": "Hf7SiO16", "space_group": "P1", "property": "band gap", "method": {"name": "HSE06, without phonons or spin–orbit coupling, but for the values that name the coupling", "program": "dft"}, "notes": ["Whether the gap is direct is left open, since the calculated cell is nearly 4 copies of a smaller one, whose bands it folds together.", "The change that spin–orbit coupling makes to the gap is from HSE06 made self-consistent with it."], "structure": {"cell": {"a": 7.308, "b": 7.363, "c": 10.115, "alpha": 84.46, "beta": 84.44, "gamma": 86.27}, "sites": [["Hf", "1a", 0, 0, 0], ["Hf", "1a", 0.001, 0.0224, 0.4892], ["Hf", "1a", 0.1693, 0.2613, 0.2176], ["Hf", "1a", 0.1904, 0.2367, 0.7384], ["Hf", "1a", 0.2032, 0.7298, 0.2293], ["Hf", "1a", 0.228, 0.7095, 0.7061], ["Hf", "1a", 0.4604, 0.0563, 0.499], ["Hf", "1a", 0.4912, 0.4981, 0.9871], ["Hf", "1a", 0.6586, 0.78, 0.2157], ["Hf", "1a", 0.6766, 0.7621, 0.7271], ["Hf", "1a", 0.7004, 0.2385, 0.2254], ["Hf", "1a", 0.7165, 0.2256, 0.7226], ["Hf", "1a", 0.9458, 0.5385, 0.4892], ["Hf", "1a", 0.9725, 0.5509, 0.9833], ["Si", "1a", 0.4914, 0.057, 0.9861], ["Si", "1a", 0.5122, 0.5315, 0.4725], ["O", "1a", 0.0369, 0.7957, 0.3961], ["O", "1a", 0.06, 0.7941, 0.8818], ["O", "1a", 0.1168, 0.48, 0.3279], ["O", "1a", 0.13, 0.9953, 0.1681], ["O", "1a", 0.1518, 0.4655, 0.8297], ["O", "1a", 0.1891, 0.9846, 0.6326], ["O", "1a", 0.2345, 0.5278, 0.0877], ["O", "1a", 0.2478, 0.1097, 0.388], ["O", "1a", 0.2744, 0.0879, 0.9194], ["O", "1a", 0.3, 0.5138, 0.5701], ["O", "1a", 0.4198, 0.6776, 0.3406], ["O", "1a", 0.4312, 0.6714, 0.8288], ["O", "1a", 0.4329, 0.2143, 0.121], ["O", "1a", 0.4512, 0.8421, 0.0863], ["O", "1a", 0.4522, 0.1922, 0.6634], ["O", "1a", 0.4861, 0.7906, 0.5844], ["O", "1a", 0.5375, 0.326, 0.4029], ["O", "1a", 0.5598, 0.2719, 0.898], ["O", "1a", 0.6256, 0.9634, 0.8525], ["O", "1a", 0.6275, 0.9909, 0.3338], ["O", "1a", 0.6497, 0.5068, 0.1398], ["O", "1a", 0.6636, 0.479, 0.6101], ["O", "1a", 0.7225, 0.034, 0.0823], ["O", "1a", 0.7237, 0.6118, 0.3886], ["O", "1a", 0.7485, 0.0155, 0.5985], ["O", "1a", 0.7515, 0.5719, 0.8809], ["O", "1a", 0.9094, 0.2049, 0.3439], ["O", "1a", 0.929, 0.736, 0.1285], ["O", "1a", 0.9363, 0.1663, 0.8379], ["O", "1a", 0.9498, 0.7017, 0.6426], ["O", "1a", 0.9559, 0.2952, 0.0901], ["O", "1a", 0.9846, 0.2883, 0.5984]], "relaxed_in": "r²SCAN", "starting_structure": "a calculated one from the Open Quantum Materials Database"}, "values": {"band_gap_eV": 6.1, "gap_type": null, "least_direct_gap_eV": null, "band_gap_with_spin_orbit_eV": 6.09}, "ground_state": {"method": "r²SCAN", "program": "dft", "energy_above_hull_meV_per_atom": 96, "band_gap_eV": 4.97, "band_gap_with_spin_orbit_eV": 4.96, "magnetic_order": "none"}, "notes_on_the_results": {"on_the_method": {"known_error": "In our tests on 19 crystals other than halides to which it gave over 6 eV, HSE06 missed the measured gap, mostly an edge of absorption, by 0.65 eV on average, and was usually too narrow."}}, "run_times": {"this_property": ["HSE06 single point with band energies (48 atoms, 12 k-points, bands at 6 k-points): 54 s on 32 vCPUs (AMD EPYC).", "HSE06 single point (48 atoms, 8 k-points): 44 s on 16 vCPUs (AMD EPYC).", "HSE06+SOC single point (48 atoms, 8 k-points): 3.5 min on 32 vCPUs (AMD EPYC).", "Together these used 2.5 vCPU-hours."]}}